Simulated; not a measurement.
{"formula": "NpPu4O10", "space_group": "I4/m", "property": "refractive index and optical absorption", "method": {"name": "r²SCAN by independent particles, moved to HSE06's gap, without excitons, local fields, phonons or spin–orbit coupling", "program": "dft", "known_error": "We have no test on magnets, and in our tests on 54 other crystals with direct gaps over 1.2 eV, it missed the refractive index measured below the gap by 3% on average."}, "notes": ["Spin–orbit coupling, which is left out, splits a partly filled f shell, and may change the gap and this spectrum markedly.", "The onsets share the error of HSE06's gap. In our tests on four magnetic dioxides of actinides, HSE06 missed the measured gap by 0.3 eV on average.", "The remaining notes are on the crystal's structure and ground state.", "A partly filled 5f shell has several states in r²SCAN, and a calculation can end in one that is up to 0.1 eV per atom above the lowest, with another gap and another ranking of the magnetic orders.", "The ground state's moments on neptunium and plutonium are the spins alone, without the orbital moments that spin–orbit coupling brings. The real moments on neptunium and plutonium, and their order, may be quite different, or they may vanish.", "r²SCAN puts the filled 5f levels of neptunium and plutonium too high and the empty ones too low, so the real gap may be much wider than r²SCAN's, as it was by 1.5 to 2 eV in our tests of three dioxides.", "r²SCAN can choose the wrong magnetic order, or give one to a crystal that really has none."], "caution": "The crystal's structure or ground state is in some doubt; see the notes after the results.", "values": {"refractive_index_at_long_wavelengths": 2.48, "electronic_permittivity": 6.14, "refractive_index_at_589_nm": 2.84, "refractive_index_at_589_nm_by_polarisation": {"across c": 2.85, "along c": 2.81}, "birefringence_at_long_wavelengths": 0.008, "birefringence_at_589_nm": 0.038, "abbe_number": null, "onset_of_direct_absorption_at_1_per_μm_eV": 2.33, "onset_above_band_gap_eV": 0.06, "onset_of_direct_absorption_at_10_per_μm_eV": 2.4, "direct_absorption_at_589_nm_per_μm": 0, "efficiency_of_an_ideal_solar_cell_0.5_μm_thick_by_direct_absorption_percent": 15.6}, "structure": {"cell": {"a": 8.546, "c": 5.403}, "sites": [["Np", "2a", 0, 0, 0], ["Pu", "8h", 0.1991, 0.4005, 0], ["O", "4d", 0, 0.5, 0.25], ["O", "16i", 0.0992, 0.2005, 0.2489]], "relaxed_in": "r²SCAN", "starting_structure": "a guess, made by putting other elements into another crystal's structure, and relaxing or resizing it with learned potentials"}, "ground_state": {"method": "r²SCAN", "program": "dft", "energy_above_hull_meV_per_atom": 0, "magnetic_order": "ferromagnetic", "kind_of_order_is_decided_in_this_method": false}, "notes_on_the_results": {"notes": ["Every transition is moved up by 1.74 eV, which makes the least direct gap 2.29 eV, as in HSE06. The band gap in HSE06 is 2.26 eV, and without phonons nothing is absorbed between the two. The calculated cell, of 60 atoms, is nearly 4 copies of a smaller one, whose bands it folds together, so the least direct gap here may be an indirect gap of that smaller cell.", "The transition across r²SCAN's least direct gap is forbidden or nearly so: its Kane energy 2|p|²/m is under 0.01 eV. No transition at that point up to 3.0 eV higher has a mean Kane energy of 1 eV.", "The polarisations' onsets lie close together: their spread, from where one reaches 1 per μm to where all do, is 0.05 eV.", "Up to 9 eV, the mean ε₂, smoothed by 0.1 eV, has peaks of 4.9 at 2.9 eV, 4.5 at 3.4 eV, 1.5 at 5.0 eV and 5.5 at 7.1 eV.", "The mean index rises by 0.0048 from 656 to 486 nm, for an Abbe number of 384.8, which doesn't count, since the crystal absorbs at or near those wavelengths.", "Sunlight (AM1.5G) offers 9.5 mA/cm² above the band gap of 2.26 eV, of which a film 500 nm thick on a mirror, with no reflection at its front, absorbs 8.6. With only the radiative loss of a perfect absorber with that gap, a film's efficiency would be 15.6%. That is as uncertain as the absorption near the edge.", "The shift exceeds the gap that it corrects, so the strength of the absorption near the edge is uncertain. Where that absorption is strong, the index is uncertain too, even at long wavelengths. In a magnet one shift for all transitions is crude, and those within an ion's own shell, which colour many such crystals, are missing. Its magnetic order, with its orbitals, has less symmetry than the given structure, and so adds to any difference between polarisations. Domains, or warmth, would average that part out. With Np and Pu, spin–orbit coupling could lower the edge by anything from almost nothing to about 1.2 eV, and no value from this spectrum is corrected for that. If p, d or f levels of Np and Pu form a band edge, spin–orbit coupling mixes them, which can brighten a weak or forbidden transition, though not one that parity forbids. r²SCAN misplaces the f levels of Np and Pu, so the transitions from or to them are unreliable.", "The remaining notes are on the crystal's structure and ground state.", "A distortion to a lower symmetry shifts atoms by up to 0.03 Å, which is averaged out in the structure that is given.", "The ground state's band edges weren't searched for again with spin–orbit coupling, so its gap with that may be too wide."]}, "run_times": {"this_property": ["HSE06 single point with band energies, 2 runs (60 atoms, 8 k-points, bands at 4 k-points, spin-polarised): 47 to 65 min each on 32 vCPUs (Intel Xeon).", "PBEsol+U single point, 2 runs (60 atoms, 4 k-points, spin-polarised): 3.3 to 4.2 min each on 4 vCPUs.", "PBEsol+U search for the lowest filling of the orbitals (60 atoms, 4 k-points, spin-polarised, light settings): 7.0 min on 16 vCPUs (AMD EPYC).", "r²SCAN single point with independent-particle optics, 2 runs (60 atoms, 54 k-points, spin-polarised): 29 min (1 k-point for the optics, 315 empty bands) and 90 min (412 empty bands, k·p interpolation between the k-points) on 32 vCPUs (Intel Xeon).", "Together these used 126 vCPU-hours."]}}